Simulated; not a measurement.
{"property": "energy of a planar fault", "host": "SiC", "host_structure": "zinc-blende", "fault": "coherent twin boundary on (1 1 1)", "condition": "−3% of normal strain", "series": ["The coherent twin boundary on (1 1 1) in zinc-blende SiC, by normal strain"], "definition": "The energy is the excess over the perfect crystal, for each unit of the fault's area. The twin is a rotated one, which keeps the crystal's polarity. A negative energy means that the faulted crystal lies below the perfect one. The strain lies along the normal, with the plane's lattice held. Every functional's energy is at r²SCAN's constant normal stress, and counts the work done against that, which is most of the strain's effect, so their agreement on it says little.", "method": "r²SCAN, with plane waves and PAW, in a periodic cell of 56 atoms with no vacuum, and two boundaries in its 68 Å. The stacking defines the structure, so none was searched for. The atoms and the cell relaxed along the normal, keeping the threefold symmetry. The plane waves faded out smoothly about a cutoff of 390 eV, with Gaussian smearing of 0.01 eV, and energies are taken to zero width. It was relaxed on 9×9×1 k-points, and its energy is on 15×15×1. The DFT code's search for lower electronic states ran on each final structure, and included magnetic ones. HSE06, PBEsol and LDA repeated it as single points on r²SCAN's structures, at 390, 390 and 390 eV. The structures were scaled by 1.000 for PBEsol and 0.994 for LDA, which brings the pure host to that functional's own volume. HSE06 took the coarser mesh, and its energies add r²SCAN's change from that to the finer one. TASK gave band edges alone. There is no spin–orbit coupling, and no vibration or temperature. Neighbours are listed out to 2.30 Å, or to 1.22 times the nearest one's distance if that is more.", "known_errors": "Against measured intrinsic, I2 and single Shockley faults in 20 semiconductors, the median error was 10% (6 mJ/m²) in r²SCAN, 11% in HSE06, 18% in PBEsol and 29% in LDA. r²SCAN missed by a factor of 1.7 to 4.6 in ZnO, where it was low, and in GaN, InN, BeO, ZnS and ZnSe, where it was high. Other stackings' energies weren't checked. Cells half as long again moved 14 faults' energies by 1.2 mJ/m² (0.5%) on average, and at most by 9 (2.5%). The effect of strain or of carriers hasn't been checked against measurements.", "fault_energy_mJ_per_m2": {"r2SCAN": 10.4, "HSE06": 3.6, "PBEsol": -3.2, "LDA": -2.0}, "agreement": "The methods disagree on the sign. They span 13.6, or 283% of their mean size.", "band_edges": {"about": "These are one-electron levels of the repeated cell, with no exciton. Each shift is from the perfect crystal's edge, aligned by the atoms' potentials midway between faults, and a narrowing over the gap means that the bands overlap. r²SCAN looked for the edges at the crystal's valleys and along lines of the plane's zone, and the other functionals took its best k-points, which are in the cell's first two reciprocal vectors. A share is a level's within 4 Å of a fault's middle, where 29% of the atoms lie. A level that the fault binds weakly or repels depends on the faults' spacing, and on the field that their steps of potential leave between them. A shift away from the gap comes from the repetition, and a lone fault has none. Against 12 measured falls of an exciton's energy at stacking faults, HSE06's narrowing had a median error of 23% (0.03 eV). It was within 15% for six of seven faults in 4H-SiC and 78% too large for the (4,1) fault, and 31 to 52% too small in GaN, ZnO and GaAs. Other boundaries' levels weren't checked. Cells half as long again moved five narrowings by 0.02 eV (14%) on average, and more than doubled 3C-SiC's, which is polar.", "HSE06": {"perfect_gap_eV": 1.979, "narrowing_eV": -0.063, "last_filled_level": {"shift_eV": 0.004, "share_near_a_fault": 0.28, "k_in_the_plane": [0.0, 0.0]}, "first_empty_level": {"shift_eV": 0.066, "share_near_a_fault": 0.1, "k_in_the_plane": [0.5, 0.0]}}, "r2SCAN": {"perfect_gap_eV": 1.465, "narrowing_eV": -0.062, "last_filled_level": {"shift_eV": 0.003, "share_near_a_fault": 0.28, "k_in_the_plane": [0.0, 0.0]}, "first_empty_level": {"shift_eV": 0.065, "share_near_a_fault": 0.1, "k_in_the_plane": [0.5, 0.0]}}, "TASK": {"perfect_gap_eV": 1.712, "narrowing_eV": -0.064, "last_filled_level": {"shift_eV": 0.004, "share_near_a_fault": 0.28, "k_in_the_plane": [0.0, 0.0]}, "first_empty_level": {"shift_eV": 0.069, "share_near_a_fault": 0.1, "k_in_the_plane": [0.5, 0.0]}}, "agreement_on_the_narrowing": "The methods agree on the sign. They span 0.002, or 3% of their mean size."}, "rise_in_an_electron's_potential_energy_across_the_fault_towards_the_cation_face_eV": {"r2SCAN": 0.175, "HSE06": 0.177, "PBEsol": 0.168, "LDA": 0.169}, "at_the_fault_r2SCAN": {"energy_for_each_cell_of_the_plane_meV": 5.3, "area_of_that_cell_ang2": 8.22, "on_the_coarser_mesh_mJ_per_m2": 10.3, "expansion_along_the_normal_ang": 0.006, "layers_by_cubic_or_hexagonal_stacking": "ccccccchccccccccccccchcccccc", "nearest_inequivalent_atoms": [{"element": "C", "height_ang": -3.96, "stacking": "cubic", "neighbours_ang": "1 Si at 1.847, 3 Si at 1.875", "bader_charge_e": -2.92}, {"element": "Si", "height_ang": -3.37, "stacking": "cubic", "neighbours_ang": "1 C at 1.846, 3 C at 1.875", "bader_charge_e": 2.92}, {"element": "C", "height_ang": -1.52, "stacking": "cubic", "neighbours_ang": "1 Si at 1.846, 3 Si at 1.877", "bader_charge_e": -2.92}, {"element": "Si", "height_ang": -0.93, "stacking": "hexagonal", "neighbours_ang": "1 C at 1.851, 3 C at 1.877", "bader_charge_e": 2.92}, {"element": "C", "height_ang": 0.93, "stacking": "hexagonal", "neighbours_ang": "1 Si at 1.851, 3 Si at 1.874", "bader_charge_e": -2.92}, {"element": "Si", "height_ang": 1.52, "stacking": "cubic", "neighbours_ang": "1 C at 1.846, 3 C at 1.874", "bader_charge_e": 2.93}, {"element": "C", "height_ang": 3.36, "stacking": "cubic", "neighbours_ang": "1 Si at 1.846, 3 Si at 1.875", "bader_charge_e": -2.92}, {"element": "Si", "height_ang": 3.96, "stacking": "cubic", "neighbours_ang": "1 C at 1.847, 3 C at 1.875", "bader_charge_e": 2.92}]}, "perfect_crystal_r2SCAN": {"space_group": "F-43m (216)", "unstrained_cell_to_which_the_indices_refer": {"a_ang": 4.356, "b_ang": 4.356, "c_ang": 4.356, "alpha": 90.0, "beta": 90.0, "gamma": 90.0}, "bulk_modulus_at_fixed_shape_and_sites_GPa": 227, "unstrained_gap_eV": 1.72, "stress_xx_yy_zz_GPa_tension_positive": [-1.9, -1.9, -18.4], "atoms": [{"element": "C", "neighbours_ang": "1 Si at 1.846, 3 Si at 1.875", "bader_charge_e": -2.92}, {"element": "Si", "neighbours_ang": "1 C at 1.846, 3 C at 1.875", "bader_charge_e": 2.92}]}, "structure_r2SCAN": {"space_group": "P6_3mc (186)", "cell_ang": [[3.08, 0.0, 0.0], [1.54, 2.668, 0.0], [0.0, 0.0, 68.325]], "atoms_ang": ["Si 0.000 0.000 -0.007", "C 0.000 0.000 1.840", "Si 3.080 1.779 2.433", "C 3.080 1.779 4.280", "Si 1.540 0.889 4.873", "C 1.540 0.889 6.720", "Si 0.000 0.000 7.312", "C 0.000 0.000 9.159", "Si 3.080 1.779 9.752", "C 3.080 1.779 11.599", "Si 1.540 0.889 12.192", "C 1.540 0.889 14.039", "Si 0.000 0.000 14.631", "C 0.000 0.000 16.477", "Si 3.080 1.779 17.076", "C 3.080 1.779 18.928", "Si 0.000 0.000 19.518", "C 0.000 0.000 21.364", "Si 1.540 0.889 21.958", "C 1.540 0.889 23.804", "Si 3.080 1.779 24.397", "C 3.080 1.779 26.244", "Si 0.000 0.000 26.837", "C 0.000 0.000 28.684", "Si 1.540 0.889 29.277", "C 1.540 0.889 31.123", "Si 3.080 1.779 31.716", "C 3.080 1.779 33.563", "Si 0.000 0.000 34.156", "C 0.000 0.000 36.003", "Si 1.540 0.889 36.596", "C 1.540 0.889 38.442", "Si 3.080 1.779 39.035", "C 3.080 1.779 40.882", "Si 0.000 0.000 41.475", "C 0.000 0.000 43.322", "Si 1.540 0.889 43.915", "C 1.540 0.889 45.761", "Si 3.080 1.779 46.354", "C 3.080 1.779 48.201", "Si 0.000 0.000 48.794", "C 0.000 0.000 50.640", "Si 1.540 0.889 51.239", "C 1.540 0.889 53.090", "Si 0.000 0.000 53.680", "C 0.000 0.000 55.527", "Si 3.080 1.779 56.120", "C 3.080 1.779 57.967", "Si 1.540 0.889 58.560", "C 1.540 0.889 60.407", "Si 0.000 0.000 60.999", "C 0.000 0.000 62.846", "Si 3.080 1.779 63.439", "C 3.080 1.779 65.286", "Si 1.540 0.889 65.879", "C 1.540 0.889 67.726"]}, "run_times": ["r²SCAN relaxation of the perfect crystal, in the DFT code (2 atoms): 8 s on 8 vCPUs (AMD EPYC).", "r²SCAN relaxation of a fault, with single points of it and of the perfect crystal, in the DFT code (56 atoms): 156 s on 16 vCPUs (AMD EPYC).", "HSE06 single points on r²SCAN's structures, in the DFT code (56 atoms): 895 s on 16 vCPUs (Intel Xeon).", "PBEsol search for the perfect crystal's volume, in the DFT code (2 atoms): 3 s on 8 vCPUs (AMD EPYC).", "PBEsol single points on r²SCAN's structures, in the DFT code (56 atoms): 152 s on 16 vCPUs (Intel Xeon 6975P-C).", "LDA search for the perfect crystal's volume, in the DFT code (2 atoms): 4 s on 8 vCPUs (AMD EPYC).", "LDA single points on r²SCAN's structures, in the DFT code (56 atoms): 97 s on 16 vCPUs (Intel Xeon 6975P-C).", "TASK single points on r²SCAN's structures, in the DFT code (56 atoms): 283 s on 16 vCPUs (Intel Xeon)."]}